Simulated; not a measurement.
{"formula": "SiAsSe3", "space_group": "R-3", "property": "Seebeck coefficient against doping and temperature", "of": {"carriers": "holes"}, "method": {"name": "Boltzmann equation at a constant relaxation time, on r²SCAN's bands with spin–orbit coupling and without rVV10", "program": "The DFT code and BoltzTraP2 26.3.1", "known_error": "In our only tests with gaps over 1 eV in r²SCAN, on three oxides and TiCoSb, whose gaps reach 2.2 eV, it fell short of all 14 measured coefficients, typically by a third."}, "notes": ["BoltzTraP2 interpolated the bands from 440 k-points that symmetry leaves distinct, and misses further points near the edges by about 1 meV.", "Each mass is that of one parabolic band with as many holes and the same conductivity or Seebeck coefficient.", "The values without an axis are for grains of all orientations side by side.", "While one sign of carrier conducts, the coefficient depends on how the relaxation time changes with energy, and not on its length. The second set of values has scattering in proportion to the density of states, which in doped crystals missed measurements by more, nearly always falling short, and sometimes had the wrong sign.", "The highest power factor is sought among the dopings of 10¹⁷ to 10²¹ per cm³ that give the coefficient the carriers' own sign, and leave the Fermi level within 0.5 eV of the gap.", "Doping only moves the Fermi level in the static crystal's bands, which is crude at 10²¹ per cm³. Phonon drag and polarons are left out, and whether the crystal can be so doped or so heated isn't calculated.", "The remaining notes are on the crystal's structure and ground state.", "The gap in r²SCAN+rVV10 is typically 20 to 30% too narrow, by our tests."], "caution": "The crystal's structure or ground state is in some doubt; see the notes after the results.", "values": {"net_doping_per_cm3": [1e+18, 1e+19, 1e+20, 1e+21], "seebeck_coefficient_microvolt_per_K": {"300 K": [511, 313, 124, 26], "600 K": [583, 385, 191, 53], "900 K": [626, 430, 236, 76]}, "seebeck_coefficient_with_scattering_by_density_of_states_microvolt_per_K": {"300 K": [495, 297, 106, 9], "600 K": [556, 358, 163, 21], "900 K": [593, 395, 199, 35]}, "seebeck_coefficient_by_axis_microvolt_per_K": {"a": {"300 K": [538, 340, 143, 30], "600 K": [606, 408, 210, 58], "900 K": [644, 450, 253, 83]}, "c": {"300 K": [500, 302, 113, 23], "600 K": [569, 371, 179, 47], "900 K": [613, 416, 222, 69]}}, "conductivity_over_relaxation_time_1e18_per_ohm_m_s": {"300 K": [0.04, 0.4, 4.0, 34], "600 K": [0.039, 0.39, 3.9, 33], "900 K": [0.038, 0.38, 3.7, 32]}, "conductivity_over_relaxation_time_by_axis_1e18_per_ohm_m_s": {"a": {"300 K": [0.018, 0.19, 2.2, 26], "600 K": [0.022, 0.22, 2.3, 25], "900 K": [0.024, 0.24, 2.4, 24]}, "c": {"300 K": [0.083, 0.82, 7.6, 50], "600 K": [0.073, 0.73, 7.0, 49], "900 K": [0.067, 0.66, 6.4, 48]}}, "undoped_seebeck_coefficient_microvolt_per_K": {"900 K": 46}, "undoped_seebeck_coefficient_with_scattering_by_density_of_states_microvolt_per_K": {"900 K": 503}, "undoped_seebeck_coefficient_by_axis_microvolt_per_K": {"a": {"900 K": -196}, "c": {"900 K": 334}}, "undoped_conductivity_over_relaxation_time_1e18_per_ohm_m_s": {"900 K": 0.0029}, "undoped_conductivity_over_relaxation_time_by_axis_1e18_per_ohm_m_s": {"a": {"900 K": 0.0023}, "c": {"900 K": 0.0039}}, "undoped_carriers_of_each_sign_per_cm3": {"900 K": 4.2e+16}, "fermi_level_below_the_valence_band_top_eV": {"300 K": [-0.1, -0.04, 0.05, 0.34], "600 K": [-0.24, -0.12, 0.02, 0.33], "900 K": [-0.4, -0.22, -0.02, 0.32]}, "conductivity_mass_in_electron_masses": {"300 K": [0.71, 0.71, 0.71, 0.83], "600 K": [0.72, 0.72, 0.73, 0.85], "900 K": [0.74, 0.75, 0.75, 0.88]}, "seebeck_mass_in_electron_masses": {"300 K": [1.1, 1.1, 1.0, 0.88], "600 K": [1.0, 1.0, 0.96, 0.89], "900 K": [0.95, 0.95, 0.93, 0.88]}, "highest_power_factor_over_relaxation_time_1e10_W_per_m_K2_s": {"300 K": 6.4, "600 K": 15, "900 K": 24}, "doping_at_that_power_factor_per_cm3": {"300 K": 6e+19, "600 K": 2e+20, "900 K": 3e+20}, "seebeck_coefficient_at_that_power_factor_microvolt_per_K": {"300 K": 159, "600 K": 153, "900 K": 154}, "gap_of_these_bands_eV": 1.37}, "structure": {"cell": {"a": 6.425, "c": 21.658}, "sites": [["As", "6c", 0, 0, 0.1943], ["Si", "6c", 0, 0, 0.447], ["Se", "18f", -0.0115, 0.3287, 0.5893]], "relaxed_in": "r²SCAN+rVV10", "starting_structure": "a guess, made by putting other elements into a known structure and scaling its cell"}, "ground_state": {"method": "r²SCAN+rVV10", "program": "dft", "energy_above_hull_meV_per_atom": 66, "magnetic_order": "none"}, "notes_on_the_results": {"notes": ["The bands have a gap of 1.37 eV, against a gap of 1.39 eV without spin–orbit coupling.", "Within 0.3 eV of their top, the valence bands have maxima at the zone-boundary point k = (0, 0, 1.5) (one valley). Here k is in the reciprocal axes of the conventional cell. Valleys with a barrier of under 15 meV between them count as one.", "The undoped values hang on the gap, and the coefficient above all on the assumption that electrons and holes have the same relaxation time. At 900 K they hold only for a perfect crystal, since a real one's defects can outnumber so few carriers. At 300 and 600 K the gap is too wide for the sums to give them.", "The remaining notes are on the crystal's structure and ground state.", "The crystal's relaxation moved far from the starting structure."]}, "run_times": {"this_property": ["r²SCAN single point, 2 runs (10 atoms): 8 s (50 k-points) and 15 s (196 k-points) on 4 vCPUs (AMD EPYC).", "r²SCAN single point with band energies, 3 runs (10 atoms, 50 k-points): from 12 s (bands at 49 k-points) to 16 s (bands at 64 k-points) on 4 vCPUs (AMD EPYC), summing to 42 s.", "r²SCAN+SOC single point with band energies, 3 runs (10 atoms, 50 k-points): from 16 s (bands at 35 k-points) to 57 s (bands at 231 k-points) on 16 vCPUs (AMD EPYC), summing to 2.2 min.", "BoltzTraP2, band interpolation and Boltzmann transport (10 atoms, 8 bands, 440 irreducible k-points): 6 s on 4 vCPUs (AMD EPYC).", "BoltzTraP2, band interpolation and search for valleys (10 atoms, 8 bands, 440 irreducible k-points): 3 s on 4 vCPUs (AMD EPYC).", "Together these used 40 vCPU-minutes."]}}